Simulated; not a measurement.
{"formula": "Li2SrSiS4", "space_group": "I-42m", "property": "orbital make-up of the electronic states", "method": {"name": "r²SCAN, with Löwdin's projections of the states", "program": "our DFT code", "known_error": "In our tests on 61 crystals, our DFT code and VASP agreed within 0.05 eV on a centre and 1 point on a share nine times in ten, but another choice of orbitals often changes a share by 10 to 60% of itself, and typically moves a centre by 0.1 eV, or by 0.3 for an early metal's d and 0.7 for a metal's p."}, "notes": ["Our DFT code projects the states on free atoms' orbitals, made orthogonal by Löwdin's method, and our own script averages over energy, so counts and shares are approximate.", "A shell's centre is the mean energy of the middle 80% of its filled states, over all its element's atoms, and its marks are the means around their 10% and 90% points. Its count includes its share of the bonds, so a formally empty shell has one too.", "Energies are from the valence-band top, and states are counted down to −17 eV. A shell may have gaps between its marks, so its centre is a mean and needn't be a level. Weight in a distant band can pull a mark far out, and the centre too.", "The shares of the highest filled and the lowest empty state are means over any states that are degenerate with them. Those within 0.3 eV can differ, since a flatter band nearby can outweigh that state.", "The empty d shell of Sr is projected on for the shares, and not for the counts.", "The d shell of Sr is wide enough to take in part of the neighbours' states, so its weight in the filled states can be too high.", "The remaining notes are on the crystal's structure and ground state.", "The gap in r²SCAN is typically 20 to 30% too narrow, by our tests."], "caution": "Some of these results are doubtful; see the notes after them.", "values": {"filled_shells": {"Si 3p": {"electrons_per_atom": 2.2, "centre_eV": null, "lower_mark_eV": null, "upper_mark_eV": -2.9}, "S 3p": {"electrons_per_atom": 5.0, "centre_eV": -2.04, "lower_mark_eV": -4.6, "upper_mark_eV": -0.7}}, "shares_within_0.3_eV_of_the_valence_band_top_percent": {"S 3p": 98, "the rest": 2}, "shares_within_0.3_eV_of_the_conduction_band_bottom_percent": {"Sr 4d": 43, "S 3p": 16, "the rest": 41}, "shares_of_the_highest_filled_state_percent": {"S 3p": 99, "the rest": 1}, "shares_of_the_lowest_empty_state_percent": {"Sr 4d": 45, "S 3p": 15, "the rest": 41}}, "structure": {"cell": {"a": 6.495, "c": 7.767}, "sites": [["Li", "4d", 0, 0.5, 0.25], ["Sr", "2a", 0, 0, 0], ["Si", "2b", 0, 0, 0.5], ["S", "8i", 0.1903, 0.1903, 0.3434]], "relaxed_in": "r²SCAN", "starting_structure": "a calculated one, made by putting other elements into a structure from the Materials Project or the Crystallography Open Database and relaxing it with the learned potential PET-OMat"}, "ground_state": {"method": "r²SCAN", "program": "our DFT code", "energy_above_hull_meV_per_atom": 0, "magnetic_order": "none"}, "notes_on_the_results": {"notes": ["Part of Si 3p lies far down, among the s bands, which pull its lower mark down to −12.1 eV, and can pull its centre too, which comes out at −6.65 eV, so neither is given as a value.", "The rest of the states lies in shells that aren't named, such as most elements' outer s, or in no orbital, as between the atoms. At the conduction-band bottom it is so large that the named shells are a poor description. Most metals' empty p shells aren't projected on, so their neighbours' counts and shares take in part of that weight."]}, "run_times": {"this_property": ["Our DFT code, r²SCAN single point with density of states, 2 runs (8 atoms, 6×6×6 k-mesh, 12×12×12 k-mesh for the density of states): 10 to 14 s each on 16 vCPUs.", "Of these, the runs added for the analysis of the shells (methods run: r²SCAN) used 2.7 vCPU-minutes.", "Of these, the runs added for the analysis of the band edges (methods run: r²SCAN) used 3.7 vCPU-minutes.", "A calculation may also rest on runs that weren't added for it."]}}